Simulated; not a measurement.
{"formula": "BaMnP2O7", "space_group": "P-1", "property": "band gap and magnetic moments under pressure", "method": {"name": "r²SCAN+U (U = 1.7 eV on Mn), from cells of slightly less and more volume with the shape and atoms relaxed, at 0 K", "program": "dft", "known_error": "In our tests of r²SCAN on nine mostly stiff crystals without moments, the gap's dE/d ln V was on average 1.0 eV from the measured one and its dE/dP 7 meV per GPa, though a soft crystal's error per GPa can be many times that, and those tests say nothing of a magnet's slopes."}, "notes": ["The remaining notes are on the crystal's structure and ground state.", "In our tests on oxides of divalent Mn or Ni, the gap in r²SCAN with a U was mostly too narrow, by up to 1.8 eV.", "r²SCAN+U can choose the wrong magnetic order, or give one to a crystal that really has none."], "structure": {"cell": {"a": 5.475, "b": 7.21, "c": 7.609, "alpha": 102.42, "beta": 90.58, "gamma": 93.63}, "sites": [["Ba", "2i", 0.2224, 0.2712, 0.4342], ["Mn", "2i", 0.2057, 0.1224, 0.8971], ["P", "2i", 0.2856, 0.6766, 0.9025], ["P", "2i", 0.2871, 0.7681, 0.2929], ["O", "2i", 0.0656, 0.8899, 0.3059], ["O", "2i", 0.0944, 0.8268, 0.9013], ["O", "2i", 0.2274, 0.4945, 0.7692], ["O", "2i", 0.2667, 0.6245, 0.0988], ["O", "2i", 0.2797, 0.6483, 0.4333], ["O", "2i", 0.4577, 0.2304, 0.1074], ["O", "2i", 0.4742, 0.1089, 0.698]], "relaxed_in": "r²SCAN+U (U = 1.7 eV on Mn)", "starting_structure": "a calculated one from the Materials Project"}, "values": {"gap_slope_with_pressure_meV_per_GPa": 37.7, "gap_slope_with_log_volume_eV": -1.98, "least_direct_gap_slope_with_log_volume_eV": -2.22, "log_moment_slope_with_log_volume": 0.01, "hydrostatic_bulk_modulus_GPa": 52.5}, "ground_state": {"method": "r²SCAN+U", "program": "dft", "energy_above_hull_meV_per_atom": 0, "band_gap_eV": 4.56, "magnetic_order": "antiferromagnetic"}, "notes_on_the_results": {"notes": ["With 2% less and more volume (steps of 0.02 in ln V), and the shape and atoms relaxed, in the same magnetic order, the pressure changes by +1.12 and −0.98 GPa, which is a bulk modulus of 52.5 GPa. Each 1% of volume changes a by 0.06%, b by 0.75% and c by 0.25%, and the angles too.", "The r²SCAN+U gap changes by +38 meV when squeezed and by −41 meV when stretched, so dE/d ln V is −1.98 eV and dE/dP is 37.7 meV per GPa.", "The least direct gap changes by +43 meV when squeezed and by −46 meV when stretched, so its dE/d ln V is −2.22 eV and its dE/dP is 42.3 meV per GPa.", "The integral of the spin density's size, which is 0.45 μB per atom, changes by −0.02% when squeezed and by +0.02% when stretched, so d ln m/d ln V is 0.01."]}, "run_times": {"this_property": ["r²SCAN+U relaxation in a fixed cell, 11 runs (44 atoms, 64 k-points, spin-polarised): from 62 s (4 steps) to 2.7 min (6 steps) on 16 vCPUs (AMD EPYC), summing to 22 min.", "r²SCAN+U single point with band energies, 3 runs (44 atoms, 64 k-points, spin-polarised): from 70 s (bands at 52 k-points) to 85 s (bands at 64 k-points) on 16 vCPUs (AMD EPYC), summing to 3.8 min.", "Together these used 7.0 vCPU-hours."]}}